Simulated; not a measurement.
{"title": "Infrared bands before and after a step. GeH₄(g) + Cl* → GeH₃* + HCl(g), at a surface Ge atom next to Si on Cl-covered Si(001)-2×1", "sort": "exchange with a surface group", "process": "epitaxy on Si from the vapour, or its doping, pretreatment or contamination", "equation": "GeH₄(g) + Cl* → GeH₃* + HCl(g)", "surface": "Cl-covered Si(001)-2×1: rows of dimers, eight to a cell. Each dangling bond bears Cl. The site is the two atoms of one dimer (Ge and Si), which each bear Cl. The step takes place at the first of those two atoms. In the equation, * marks a group on the surface.", "molecules": ["germane"], "series": [{"series": "exchange with a surface group, as the reaction changes (crystal: Si; face: (001)-2×1; cover of the other sites: Cl; at a surface Ge atom next to Si)", "what_changes": "the reaction", "here": "GeH₄(g) + Cl* → GeH₃* + HCl(g)"}, {"series": "exchange with a surface group, as the site's atoms change (reaction: GeH₄(g) + Cl* → GeH₃* + HCl(g); crystal: Si; face: (001)-2×1; cover of the other sites: Cl)", "what_changes": "the site's atoms", "here": "at a surface Ge atom next to Si"}], "method": {"structures": "The slab has 7 atomic layers, and was built at the bulk's r²SCAN+rVV10 lattice constants. Its lowest two layers are held, as is the underside's ending of H. The top's reconstruction and cover were chosen, and weren't tested against others. A learned potential (or in a few steps a rule) proposed the step's product, and r²SCAN+rVV10 in our DFT code relaxed it and the surface before the step. Lower forms may exist. The periodic cell is 15.37 by 15.37 Å at 90°, with about 10 Å of vacuum along z. For this record each method relaxed all but the 64 held atoms again, in that same cell, by our quasi-Newton optimiser on VASP's forces, to 0.015 eV/Å unless a doubt says otherwise.", "dft": "Plane-wave PAW DFT in VASP 6.6.1, with a cutoff of 520 eV, the single k-point (0.25, 0.25), Gaussian smearing of 0.02 eV, a dipole correction, and no spin unless a note says so. A value is r²SCAN+rVV10's unless it names another method.", "vibrations": "Each method's force constants are from central differences of its forces, at ±0.03 Å, or ±0.015 Å for an H on C, N, O, F or another H. Only the atoms whose positions are listed move: the added and the reacting groups, some other groups whose bond to H the step stretches, shortens or turns, and some of the atoms that hold them. The others are held in place, and atoms that a translation of the slab relates share their constants.", "bands": "A band gathers nearby modes with one assignment, and gives their summed intensity and their mean wavenumber, weighted by the intensities of r²SCAN+rVV10's modes. Another method's modes, and those with every moving H replaced by D, are matched by overlap, and left out where that is poor. Modes under 300 cm⁻¹ aren't given, nor the slab's own, nor most that are dark because like groups move out of phase. A band's coupling is the kinetic energy that the held neighbours would have as free masses, as a share of its own. It's stated from 4%, where the band is less sure, and the band is left out from 8%, or from 30% for a ligand's own motion. Some that are given still lie among the slab's own phonons, and would mix with them.", "assignments": "Our code makes the assignments, by each bond's share of the potential energy and the bends' kinetic energies. Shares are rough for bends, and for bonds in a ring or a bridge, so a name with a share under half is unsure too. “On” lists a group's bonded neighbours, and a dash says nothing of a bond's order. Symmetric and antisymmetric compare a bridge's bonds to like atoms, and otherwise the like bonds of the atom that is named first. A force constant is the Cartesian one between the bond's two atoms, along the bond, and not a valence one.", "intensities": "An intensity is the usual double-harmonic one, per mole of cells, for only the named directions of the field. The normal one is from the slope of the whole cell's dipole, so it includes the slab's screening, and is that for a field in the vacuum. That slope is found from the forces in fields of ±0.1 V/Å. The in-plane one sums both directions, from PBEsol's Born charges by perturbation theory, with no dipole correction. These are rough on so few k-points, and what their sum misses zero by is taken off the slab's own heavy atoms. ", "anharmonicity": "“With anharmonicity” is an estimate for stretches of H, which takes each bond as a Morse oscillator whose exponent is from DFT's forces at ±0.06 Å, with one exponent for all of a carbon's H. It's rough for hydrogen-bonded groups."}, "known_errors": ["Against 31 measured bands of groups on semiconductors, r²SCAN+rVV10's wavenumbers (with anharmonicity for stretches of H, and otherwise harmonic) are a median 0.6% off, or 12 cm⁻¹, with 12 too high. 30 are within 6%, and the worst is 7% off. Of 23 differences of 20 cm⁻¹ or more between like bands, 23 have the right sign, and their median error is 30%. That passed our marks, which were a median of 2.5%, nine in ten within 6%, four signs in five, and differences to 50%.", "Intensities weren't checked on surfaces. In 21 measured bands of 8 small gases, r²SCAN+rVV10's are a median 18% off, and lie between 0.7 and 1.6 times the measured ones, which are themselves unsure by 10 to 20%.", "On 10 structures, letting one more shell of atoms move moved the bands above 1200 cm⁻¹ by a median of under 0.1% (at most 0.9%), and moved or split the lower ones by a median 0.7% (at most 7.4%). The former's intensities of over 10 km/mol changed by a median of under 1% (at most 87%).", "On 10 structures, a cutoff of 800 eV with finer grids (or on a metal a finer k-mesh and semicore shells) moved the bands above 1200 cm⁻¹ by a median 0.4% (at most 0.9%), and moved or split the lower ones by a median 0.2% (at most 2.1%). The former's intensities of over 10 km/mol changed by a median 3% (at most 25%).", "Wavenumbers are unscaled, and are for this one structure at rest, with its periodic images moving in phase. Overtones, Fermi resonances, line widths, temperature, other conformers and sites, and coupling to groups that are held are all left out."], "before_the_step": {"moving_atoms": "GeCl", "modes_given": "1 of 6", "bands": [{"assignment": "Ge–Cl stretch of Cl on Ge", "at": "Cl159", "modes": 1, "harmonic_per_cm": {"r²SCAN+rVV10": 399, "rev-vdW-DF2": 383, "PBEsol": 392}, "normal_intensity_km_per_mol": {"r²SCAN+rVV10": 8.5, "rev-vdW-DF2": 7.6, "PBEsol": 7.6}, "in_plane_intensity_km_per_mol": {"PBEsol": 16}, "bond_Å": {"r²SCAN+rVV10": 2.167, "rev-vdW-DF2": 2.183, "PBEsol": 2.167}, "force_constant_eV_per_Å2": 12.6}], "agreement": "rev-vdW-DF2's wavenumbers lie a mean 4.0% below r²SCAN+rVV10's. PBEsol's wavenumbers lie a mean 1.8% below r²SCAN+rVV10's.", "positions_Å": "Ge11 8.42 7.69 13.73; Cl159 7.69 7.69 15.77"}, "after_the_step": {"moving_atoms": "Ge₂H₃", "modes_given": "8 of 15", "bands": [{"assignment": "antisymmetric Ge–H stretch of GeH₃ on Ge", "at": "Ge161", "modes": 2, "harmonic_per_cm": {"r²SCAN+rVV10": 2187, "rev-vdW-DF2": 2114, "PBEsol": 2126}, "range_per_cm": [2182, 2193], "with_anharmonicity_per_cm": 2111, "harmonic_with_D_per_cm": 1559, "normal_intensity_km_per_mol": {"r²SCAN+rVV10": 0.8, "rev-vdW-DF2": 0.7, "PBEsol": 0.6}, "in_plane_intensity_km_per_mol": {"PBEsol": 160}, "bond_Å": {"r²SCAN+rVV10": 1.522, "rev-vdW-DF2": 1.534, "PBEsol": 1.53}, "force_constant_eV_per_Å2": 16.4}, {"assignment": "symmetric Ge–H stretch of GeH₃ on Ge", "at": "Ge161", "modes": 1, "harmonic_per_cm": {"r²SCAN+rVV10": 2157, "rev-vdW-DF2": 2079, "PBEsol": 2092}, "with_anharmonicity_per_cm": 2082, "harmonic_with_D_per_cm": 1529, "normal_intensity_km_per_mol": {"r²SCAN+rVV10": 16, "rev-vdW-DF2": 14, "PBEsol": 13}, "in_plane_intensity_km_per_mol": {"PBEsol": 2.4}, "bond_Å": {"r²SCAN+rVV10": 1.523, "rev-vdW-DF2": 1.534, "PBEsol": 1.53}, "force_constant_eV_per_Å2": 16.3}, {"assignment": "antisymmetric deformation of GeH₃ on Ge", "at": "Ge161", "modes": 2, "harmonic_per_cm": {"r²SCAN+rVV10": 870, "rev-vdW-DF2": 838, "PBEsol": 830}, "harmonic_with_D_per_cm": 619, "normal_intensity_km_per_mol": {"r²SCAN+rVV10": 0.3, "rev-vdW-DF2": 0.4, "PBEsol": 0.2}, "in_plane_intensity_km_per_mol": {"PBEsol": 130}}, {"assignment": "umbrella of GeH₃ on Ge", "at": "Ge161", "modes": 1, "harmonic_per_cm": {"r²SCAN+rVV10": 749, "rev-vdW-DF2": 717, "PBEsol": 707}, "harmonic_with_D_per_cm": 537, "normal_intensity_km_per_mol": {"r²SCAN+rVV10": 69, "rev-vdW-DF2": 66, "PBEsol": 56}, "in_plane_intensity_km_per_mol": {"PBEsol": 90}}, {"assignment": "rock of GeH₃ on Ge", "at": "Ge161", "modes": 2, "harmonic_per_cm": {"r²SCAN+rVV10": 475, "rev-vdW-DF2": 460, "PBEsol": 456}, "harmonic_with_D_per_cm": 345, "normal_intensity_km_per_mol": {"r²SCAN+rVV10": 0.1, "rev-vdW-DF2": 0.2, "PBEsol": 0.1}, "in_plane_intensity_km_per_mol": {"PBEsol": 24}}], "agreement": "rev-vdW-DF2's wavenumbers lie a mean 3.6% below r²SCAN+rVV10's, and it agrees on the order of 2 of 2 pairs of bands 20 to 200 cm⁻¹ apart. PBEsol's wavenumbers lie a mean 4.0% below r²SCAN+rVV10's, and it agrees on the order of 2 of 2 pairs of bands 20 to 200 cm⁻¹ apart.", "positions_Å": "Ge11 8.40 7.70 13.85; Ge161 7.94 7.85 16.23; H163 8.90 8.91 16.76; H164 6.49 8.27 16.46; H165 8.24 6.50 16.87"}, "difference_spectrum": {"about": "r²SCAN+rVV10's harmonic spectrum of the moving groups alone, after the step less before, for a field along the normal, with Gaussian lines 20 cm⁻¹ wide at half height. These are its largest peaks above 950 cm⁻¹ that come from the bands given, each as the km/mol of one line of the same height. A band that only shifts makes a loss beside a gain, though one of the two can be too low or too weak to be listed. Gases aren't included. Nor are any groups that were held, whose intensities can change by as much or more, as an adsorbate screens or turns them.", "peaks": [{"per_cm": 2157, "gain": 16, "mostly": "symmetric Ge–H stretch of GeH₃ on Ge"}]}, "run_times": ["r²SCAN+rVV10 relaxation in VASP, after a rough warm-up in PBEsol, 2 runs (160 to 163 atoms): 849 to 1,486 s each on 32 vCPUs (AMD EPYC).", "r²SCAN+rVV10 force constants and dipole derivatives by finite differences in VASP, after a rough warm-up in PBEsol, 3 runs (160 to 163 atoms): 4,484 to 10,810 s each on 32 vCPUs (AMD EPYC, Intel Xeon).", "r²SCAN+rVV10 forces in two fields along the normal in VASP, after a rough warm-up in PBEsol, 2 runs (160 to 163 atoms): 1,255 to 1,434 s each on 32 vCPUs (AMD EPYC).", "rev-vdW-DF2 relaxation in VASP, after a rough warm-up in PBEsol, 2 runs (160 to 163 atoms): 1,811 to 2,039 s each on 16 vCPUs (AMD EPYC).", "rev-vdW-DF2 force constants and dipole derivatives by finite differences in VASP, after a rough warm-up in PBEsol, 2 runs (160 to 163 atoms): 5,575 to 13,182 s each on 16 vCPUs (AMD EPYC).", "rev-vdW-DF2 forces in two fields along the normal in VASP, after a rough warm-up in PBEsol, 2 runs (160 to 163 atoms): 1,132 to 1,233 s each on 16 vCPUs (AMD EPYC).", "PBEsol relaxation in VASP, after a rough warm-up in PBEsol, 2 runs (160 to 163 atoms): 758 to 1,493 s each on 16 vCPUs (AMD EPYC).", "PBEsol force constants and dipole derivatives by finite differences in VASP, after a rough warm-up in PBEsol, 2 runs (160 to 163 atoms): 2,857 to 7,181 s each on 16 vCPUs (AMD EPYC).", "PBEsol Born charges by perturbation theory in VASP, after a rough warm-up in PBEsol, 2 runs (160 to 163 atoms): 4,402 to 10,865 s each on 16 vCPUs (AMD EPYC).", "PBEsol forces in two fields along the normal in VASP, after a rough warm-up in PBEsol, 2 runs (160 to 163 atoms): 1,059 to 1,295 s each on 16 vCPUs (AMD EPYC)."]}